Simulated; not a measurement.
{"formula": "V", "space_group": "Im-3m", "property": "electron–phonon coupling and superconductivity", "method": {"name": "Harmonic phonons and their coupling to the electrons by linear response in r²SCAN, without spin–orbit coupling, and then the isotropic Eliashberg equations, with an assumed μ* of 0.13, the conventional value (arXiv:cond-mat/9604124), which we take at the phonons' root mean square energy", "program": "dft", "known_error": "In our tests on 39 superconductors it gave 0.3 to 5.5 times the measured transition temperature, and typically 1.3 times, on 20 its λ was typically 1.5 times the value inferred from experiment, and a few metals that hardly superconduct, or don't, got transitions of up to 12 K."}, "notes": ["The mesh of phonons stands for a supercell 15 Å wide. The electrons' smearing of 0.4 eV, with which the phonons were calculated, can hide a weak charge-density wave.", "Our own script gets the gap at 0 K, which is Δ and not 2Δ, from the isotropic transition by Mitrović's fit, the coherence length from that gap, and the penetration depth from λ and the plasma energy, as means over directions for a crystal without defects."], "structure": {"cell": {"a": 2.982}, "sites": [["V", "2a", 0, 0, 0]], "relaxed_in": "r²SCAN", "starting_structure": "a measured one from the Crystallography Open Database"}, "values": {"electron_phonon_coupling_lambda": 1.75, "most_strongly_coupled_share_of_the_zone_that_gives_half_of_lambda_percent": 32, "superconducting_temperature_K": 25, "superconducting_temperature_at_other_mu_star_K": {"0.10": 28, "0.16": 22}, "superconducting_temperature_anisotropic_K": 25, "superconducting_temperature_by_mcmillans_formula_K": 22, "superconducting_temperature_by_allen_and_dynes_formula_K": 25, "superconducting_gap_meV": 5.0, "gap_spread_percent": 11, "london_penetration_depth_nm": 40, "coherence_length_nm": 6.9, "sommerfeld_coefficient_with_phonon_enhancement_mJ_per_K2_per_mol_of_formula_units": 11, "states_of_both_spins_at_fermi_level_per_eV_per_atom": 1.65, "plasma_energy_eV": 8.2, "root_mean_square_fermi_speed_1e6_m_per_s": 0.46, "coupling_weighted_logarithmic_mean_phonon_energy_meV": 15, "coupling_weighted_root_mean_square_phonon_energy_meV": 20, "lambda_times_mean_square_phonon_energy_meV2": 700, "phonon_energy_below_which_half_of_lambda_lies_meV": 20, "highest_phonon_energy_meV": 34}, "measured": ["The measured resistivity is 19.7 μΩ cm, at 293 K (quoted by Wikipedia).", "The measured electron–phonon coupling is 0.82, by superconducting tunnelling (quoted by Savrasov and Savrasov, arXiv:cond-mat/9604124, 1996).", "The measured superconducting critical temperature is 5.38 K, from the specific heat, on a sample with a resistivity ratio of 140 (Radebaugh and Keesom, Physical Review, 1966).", "A measured resistivity includes scattering by defects, and in a magnet by spins.", "The coupling isn't measured directly. It is fitted to a tunnelling spectrum, or worked out from the critical temperature with an assumed Coulomb repulsion.", "Measured: Sommerfeld coefficient 9.82 mJ/(K²·mol of atoms).", "Measured: Sommerfeld coefficient 9.1 mJ/(K²·mol of atoms).", "Measured: electron–phonon coupling constant 0.6 (empirical, from tunnelling, Tc and specific heat).", "Measured: electron–phonon coupling constant 0.6 (empirical, from tunnelling or Tc measurements).", "Measured: plasma energy 5.16 eV (Drude fit by eye to infrared optical constants).", "Measured: plasma energy 4.92 eV (from infrared Drude fit, optical).", "Measured: plasma energy 5.29 eV (from infrared Drude fit, optical).", "Measured: superconducting temperature 5.3 K (bcc).", "Measured: superconducting temperature 5.3 K (bulk).", "Measured: superconducting temperature 5.1 K (arc-melted electro-refined sample)."], "ground_state": {"method": "r²SCAN", "program": "dft", "energy_above_hull_meV_per_atom": 0, "magnetic_order": "none"}, "notes_on_the_results": {"notes": ["The anisotropic transition temperature is from equations that let the gap vary over the Fermi surface, and follow the density of states away from the Fermi level. At a quarter of that temperature, the middle 90% of the states at the Fermi level have gaps of 4.65 to 5.22 meV, a spread of 11% of their mean.", "With an eighth of the points on the mesh for the Fermi surface, λ comes out within 1%, and the transition within 0.1 K. The full mesh's density of states is within 3% of the converged one. The phonons' own mesh wasn't refined.", "Its λ is over 1.3, and one so large is often overstated. In our test, three compounds with one got about two to four times the λ that measurements give. The resistivity rises with λ. Spin fluctuations are left out, and if they are strong here they would lower the transition, or remove it."]}, "run_times": {"this_property": ["r²SCAN single point (1 atom, 9×9×9 k-mesh): 1 s on 4 vCPUs (AMD EPYC).", "r²SCAN relaxation, 2 runs (1 atom, 3 steps): 2 s (19×19×19 k-mesh) and 7 s (26×26×26 k-mesh) on 4 vCPUs.", "r²SCAN DFPT electron–phonon coupling with its ground state, Boltzmann resistivity and Eliashberg equations (1 atom, 18×18×18 k-mesh, 6×6×6 q-mesh, 46×46×46 fine k- and q-mesh): 20 min on 16 vCPUs (Intel Xeon).", "Together these used 5.2 vCPU-hours."]}}